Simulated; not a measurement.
{"formula": "Cr2RhWO8", "space_group": "Cmmm", "property": "magnetic ground state among collinear orders", "method": {"name": "r²SCAN+U (U = 1 eV on Cr and 3 eV on W)", "program": "dft", "known_error": "On oxides and halides with a U in our tests, it told rightly whether a magnet has a net moment or is an antiferromagnet in 158 of 184, missed measured ordered moments by 0.3 μB on average, and gave an order to 10 of 11 that really have none. Its competing phases and elements may have used any of our builds. Put on one zero, their energies agreed within 0.13 meV per atom in nine of ten, but about one magnetic run in fifty ended in another state."}, "notes": ["The moments are spins alone, and a site's is that within a sphere whose radius is about 0.4 of its atom's shortest bond.", "A label such as O1 counts that element's sites, in the structure's order.", "The values with spin–orbit coupling rest on a further run, with no atom moved and the spins started along c. All the others leave it out.", "In our tests on oxides, the gap in r²SCAN with a U missed measured ones by 0.5 eV on average, and was about as often too wide as too narrow."], "caution": "Some of these results are doubtful; see the notes after them.", "structure": {"cell": {"a": 6.374, "b": 6.55, "c": 5.967}, "sites": [["Cr", "4k", 0, 0, 0.2453], ["Rh", "2b", 0.5, 0, 0], ["W", "2c", 0.5, 0, 0.5], ["O", "4g", 0.1947, 0, 0], ["O", "4h", 0.199, 0, 0.5], ["O", "8n", 0, 0.3022, 0.2636]], "relaxed_in": "r²SCAN+U (U = 1 eV on Cr and 3 eV on W)", "starting_structure": "a calculated one from the Alexandria database"}, "values": {"magnetic_order": "antiferromagnetic", "kind_of_order_is_decided_in_this_method": true, "net_moment_μB_per_formula_unit": 0.0, "site_moments_μB": {"Cr": [2.27, -2.27], "Rh": [0.3, -0.3], "O1": [0.16, -0.16]}, "with_spin_orbit": {"sizes_of_spin_moments_μB": {"Cr": 2.27, "Rh": 0.29, "O": {"from": 0.01, "to": 0.16}}}, "without_it_on_the_same_k_points": {"sizes_of_spin_moments_μB": {"Cr": 2.27, "Rh": 0.3, "O": {"from": 0.01, "to": 0.16}}}, "list_of_orders": [{"order": "the ground state's order (spins opposed in none of the Cr–Cr pairs at 2.93 Å, none at 3.04 Å and all at 4.57 Å)", "energy_meV_per_magnetic_atom": -2.2}, {"order": "parallel spins on Cr with Rh opposed", "energy_meV_per_magnetic_atom": 0}, {"order": "spins opposed in none of the Cr–Cr pairs at 2.93 Å, all at 3.04 Å and none at 4.57 Å", "energy_meV_per_magnetic_atom": 2.6}, {"order": "spins opposed in none of the Cr–Cr pairs at 2.93 Å, all at 3.04 Å and all at 4.57 Å", "energy_meV_per_magnetic_atom": 4.2}, {"order": "spins opposed in all of the Cr–Cr pairs at 2.93 Å, none at 3.04 Å and half at 4.57 Å", "energy_meV_per_magnetic_atom": 128}]}, "ground_state": {"method": "r²SCAN+U", "program": "dft", "energy_above_hull_meV_per_atom": 23}, "notes_on_the_results": {"notes": ["By their coarse meshes of k-points, the list's energies can be several meV off.", "Spins are parallel out to 3.04 Å, and opposed in all of the Cr–Cr pairs at 4.57 Å and in all at 5.43 Å. The spins form alternating (010) layers, 3.3 Å apart.", "This is the lowest state found from 13 collinear starts. The list's distances and energies, per Cr, are from rougher runs with fewer k-points, on the structure relaxed from parallel spins. With the full k-points, and relaxed only where that promised a gain, this state lies 2.2 meV per Cr below the state whose large Cr spins are parallel. Relaxing this order promised next to no gain, so its structure is the one to which the parallel start relaxed. The list leaves out further states, from +111 up."]}}